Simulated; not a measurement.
{"formula": "ZrMn4Ge6", "space_group": "Fmm2", "property": "electric field gradients and quadrupole couplings", "method": {"name": "r²SCAN", "program": "dft", "known_error": "In our tests on 74 crystals, none a known magnet or with a U, 83 quadrupole couplings lay typically 10% from the measured ones, but small ones can be far off, and in four salts with nearly degenerate d orbitals Fe's Mössbauer splittings were mostly 1.6 to 3 times too large."}, "notes": ["The gradients are for atoms at rest. Vzz is the tensor's principal value of largest size. A coupling is the size of eQVzz/h, for the isotope's tabulated quadrupole moment Q (Stone, IAEA, INDC(NDS)-0833, 2021). A site's number counts its element's sites in the structure's order.", "The gradients are those of the magnetic state, whose order, uneven filling of the orbitals or slight distortion can give a site a gradient or an asymmetry that the structure's symmetry forbids. Where it makes a site's atoms differ, the largest is given. An NQR line leaves out the hyperfine field of that order, which would split it.", "The remaining notes are on the crystal's structure and ground state.", "r²SCAN can give a metal moments that are too large, or that the real one lacks, and can choose the wrong order."], "caution": "Some of these results are doubtful; see the notes after them.", "structure": {"cell": {"a": 8.876, "b": 8.989, "c": 8.814}, "sites": [["Zr", "4a", 0, 0, 0], ["Mn", "8c", 0, 0.1696, 0.4593], ["Mn", "8d", 0.167, 0, 0.6087], ["Ge", "8b", 0.25, 0.25, 0.0225], ["Ge", "8c", 0, 0.1921, 0.7337], ["Ge", "8d", 0.1728, 0, 0.3177]], "relaxed_in": "r²SCAN", "starting_structure": "a guess, made by putting other elements into a known structure and scaling its cell"}, "values": {"sites": {"Zr": {"Vzz_1e21_V_per_m2": 8.19, "asymmetry": 0.62, "isotope": "91Zr", "quadrupole_coupling_size_MHz": 34.9, "highest_NQR_line_MHz": 9.82}, "Mn1": {"Vzz_1e21_V_per_m2": -3.21, "asymmetry": 0.58, "Vzz_axis": "at 18° to its shortest bond (to Ge)", "isotope": "55Mn", "quadrupole_coupling_size_MHz": 25.6, "highest_NQR_line_MHz": 7.26}, "Mn2": {"Vzz_1e21_V_per_m2": -4.77, "asymmetry": 0.96, "Vzz_axis": "at 19° to its shortest bond (to Ge)", "isotope": "55Mn", "quadrupole_coupling_size_MHz": 38.0, "highest_NQR_line_MHz": 10.1}, "Ge1": {"Vzz_1e21_V_per_m2": 17.2, "asymmetry": 0.52, "isotope": "73Ge", "quadrupole_coupling_size_MHz": 81.6, "highest_NQR_line_MHz": 13.3}, "Ge2": {"Vzz_1e21_V_per_m2": -16.7, "asymmetry": 0.69, "isotope": "73Ge", "quadrupole_coupling_size_MHz": 79.2, "highest_NQR_line_MHz": 12.7}, "Ge3": {"Vzz_1e21_V_per_m2": -18.7, "asymmetry": 0.04, "isotope": "73Ge", "quadrupole_coupling_size_MHz": 88.5, "highest_NQR_line_MHz": 14.8}}}, "ground_state": {"method": "r²SCAN", "program": "dft", "energy_above_hull_meV_per_atom": 248, "magnetic_order": "antiferromagnetic"}, "notes_on_the_results": {"notes": ["By Löwdin's projections, Mn1's d orbitals hold 6.01 electrons, and dxy + dx²−y² − (dxz + dyz)/2 − dz² is −0.06, with z along the axis of Vzz; Mn2's d orbitals hold 5.95 electrons, and dxy + dx²−y² − (dxz + dyz)/2 − dz² is −0.11, with z along the axis of Vzz. These counts move charge from anions to cations, so they compare only between sites with like neighbours, and to about 0.03 electron. A positive imbalance makes Vzz more positive, but uneven p orbitals, which aren't counted, often outweigh it.", "At Zr, Ge1, Ge2 and Ge3, a coarser mesh of k-points may change the gradient by up to a quarter, or by 0.04 × 10²¹ V/m² where it is small.", "Where the asymmetry is near 1, Vzz's sign and axis say little.", "The remaining notes are on the crystal's structure and ground state.", "The crystal's relaxation began in space group I-42m with 11 atoms in the primitive cell, and didn't keep that symmetry."]}, "run_times": {"this_property": ["r²SCAN single point with electric field gradients, 2 runs (22 atoms, spin-polarised): 84 s (256 k-points) and 2.1 min (500 k-points) on 16 vCPUs (AMD EPYC).", "r²SCAN single point (22 atoms, 256 k-points, spin-polarised): 1.8 min on 16 vCPUs (AMD EPYC).", "Together these used 85 vCPU-minutes."]}}